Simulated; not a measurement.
{"film": "Ir", "face": "Ir(111)", "precursor": "IrCp(CO)2", "co_reactants": ["O3", "H2"], "abbreviations": {"CpH": "cyclopentadiene, C5H6", "Cp": "cyclopentadienyl, C5H5"}, "about": "A calculated cycle of thermal atomic layer deposition (ALD), in growth on one face of the film itself, so it says nothing of nucleation on another material. Its values are calculated, and use a measurement only where they say so. The precursor and the process may never have been tried, and volatility wasn't calculated. * marks an adsorbed species, (g) a gas and (s) a solid. Formulas show which atoms are joined, and no multiple bonds.", "caveat": "In rev-vdW-DF2's tests of this slab with Cl, CO and an adatom, a finer k-mesh than the energies' moved an energy of adsorption by up to 0.02 eV (1.0%), a wider cell (where the site was the same) by 0.05 eV (2.3%), and more held layers by 0.06 eV (2.9%), where the percentages are of those energies' mean size.", "series": ["Thermal ALD on Ir(111) with O3 and then H2, in which the metal's precursor changes", "Thermal ALD on Ir(111) from IrCp(CO)2, in which the co-reactant changes", "Thermal ALD from IrCp(CO)2 and O3 and then H2, in which the film or its face changes"], "conditions": "IrCp(CO)2 at 10 Pa for 2 s, then O3 at 100 Pa for 10 s, then H2 at 100 Pa for 10 s, each followed by 5 s in vacuum.", "method": {"slab": "The slab was cut from the crystal at rev-vdW-DF2's lattice (a = 3.859 Å), and is 11.1 Å thick, with its lowest 67% of atoms held.", "dft": "Plane-wave PAW DFT in our DFT code. Each adsorbed fragment and each step was calculated alone on a slab about 11 to 14 Å wide. Learned potentials proposed poses and paths, and rev-vdW-DF2 gave the structures and the adsorbates' harmonic vibrations. r²SCAN+rVV10, optB88-vdW and RPBE are single points on those. optB88-vdW is close kin to rev-vdW-DF2, so their agreement shows little. RPBE has no dispersion, and can leave a molecule unbound on those structures, which acts as a false barrier to its landing, so its kinetics means little for bulky precursors.", "network": "The steps were listed by rule: the loss of each ligand, the scissions of small fragments, chosen transfers of H and of ligands, and the ways to volatile products. A step outside that list may be faster. A metal complex or silane that any of our cycles doses is taken only in the pose in which it lands, even where a step makes it on the face. Some have a form that is lower by 0.2 to about 2 eV, so such a step can be far too slow. A larger ligand breaks down only by the one or two routes that a rough search with the learned potential PET-MAD found easiest, and takes H in one order. That choice matters: for one Ru precursor, adding other cycles' carbon fragments cut the growth 7 to 600 times, and the precursor's own deposition thousands of times.", "rates": "Harmonic transition-state theory, on the adsorbates' own modes less a saddle's lowest, with those under 50 cm⁻¹ raised to that, and ideal gases with their full entropy. There's no tunnelling, and equivalent paths count once. Diffusion and a molecule's landing in its adsorbed state are assumed to have no barrier. An atom joins or leaves a solid, with no barrier, as a bare adatom. On a flat face a lone one usually lies well above the solid, so the last ligand may leave more easily at a real step or island. A metal atom can also do so with one of the face's O, as at a kink, and in a further run with one halogen. Either can give etching, which may or may not be real. Where DFT's layers of a compound film's own elements, or of Al or Zn, gather into islands, atoms also pass straight between those and the solids, which can speed etching as well as growth, though a step's values are a lone adatom's. Other atoms first have to leave theirs.", "simulation": "Our own mean-field rate equations, with 15 sites a nm² and nothing fitted to measurements, ran from the clean face for up to 100 cycles. Residues can go on building up for thousands, so even a growth that isn't marked as still changing may later fall, or stop. By-products never return, one with a metal, Si or B but no C or H leaves no faster than its vapour pressure in that functional allows (where it isn't also a reactant, and the calculated solids and 100 Pa of O2 can make it up; RPBE's is often many powers of ten above the others', and can give false etching), and the face keeps its structure. In a cycle, residues stay on top and block the face, and a solid that their chemical potentials favour is only noted. The precursor was also run by itself, on the steps that all its cycles on this face share, and once more with its metal's carbides, nitrides, oxides and phosphides free to grow and one atomic layer of the film within reach. Any carbon of its own can also become graphite, with no barrier, in a third such run, and in no other. In those three its own O, and its N except on a nitride, are crowded as its other fragments are. No other solid has a surface of its own, so the model can miss the growth of an oxide that ends a real window. The cycles ended sooner only where they repeated exactly, or were very slow to integrate. Any others are marked as still changing if their deposit varied by over 5% plus 0.005 atoms a nm² in the last 30, unless they swing. A swing's mean can depend on the time steps. Bare foreign adatoms that are under 1e-20 a site name no solid, unless the face also holds islands of them, or bare carbon chains.", "crowding": "A fragment's binding weakens as in DFT's layers of it, or of one with the same two or more atoms other than H, and steeply beyond the densest, which a small cell can make too sharp for a large ligand. Any other, and NH3, is raised by the layer's spreading pressure times its van der Waals footprint, and if it's volatile by at most its binding. Any attraction in DFT's layers is left out, unless single atoms gather into islands. A gas with a calculated vapour pressure counts as volatile above 1e-4 Pa, a sharp switch that can itself start or stop the growth. Only this cycle's own layers lend their curves, so another cycle on this face may crowd the same fragment differently. A molecule that may lie on top of the layer takes almost no room, so one that evaporates slowly can pile up past a layer. A metal complex's saddle is raised as its reactants are, and any other by the mean of its two sides. There are no hydrogen bonds between unlike species, so NH3 and H2O are hindered too much. In 5678 of our rev-vdW-DF2 calculations of a fragment or a saddle in a layer of another, made after this rule was chosen, the mean rise was 0.52 eV, and 0.80 eV by this rule, whose mean error was 0.50 eV (77% of the rises' mean size). 40% of those layers were of O, CO, Cl or F, and 75% on pure metals. A full layer can jam, since a step's products need their whole size in it, which can give a false lack of growth. Growth can be very sensitive to those sizes: making one residue 7% smaller cut one cycle's a hundredfold, and giving fragments that differ only in H their own sizes, in place of one, moved some onsets by over 200 K, in several functionals alike. The model also assumes that H crowds only H, that bare metal atoms crowd only each other, that a co-reactant's own O, N, halogen, Si, B, Al or Zn species crowd only each other (but for O beside a halide or oxide precursor), and that all the rest crowd each other. In DFT's layers those groups do crowd each other. The assumption stands in for a real layer's defects and for reactions on top of it, so the groups' amounts can add up to more than a real face holds. One further run has a single group. Where a layer was calculated in two cells, and its lone fragment binds more strongly in the wider one than in the narrower, that gain is left out, as is any smaller repulsion."}, "checks_against_measurements": ["This model missed our pass mark against published processes (70% of each outcome right, and temperatures within 50 K, better than guessing their median and 75% in order). So did an earlier version, whose cases guided its changes. It ran at its own doses, on flat faces, and is fitted to no case, but wasn't built blind to any. Growth counted, self-limited or not, at any temperature that the paper tried, unless one foreign solid stayed favoured. The figures are rev-vdW-DF2's. Its new cases are too few for a pass. Of 6 processes that grew the metal, it grew it in 3, but all of those are just old cases with one more dose. In 6 that grew an oxide or a nitride, it grew no metal, but nothing else either. For 7 precursors, its temperatures of decomposition were a mean 219 K from the published ones (42% of the absolute temperature; +162 K with its sign), or 120 K (23%; +40 K) if their carbon can become graphite, against 85 K for guessing their median. Many of the published ones are only upper bounds, and one is disputed. On the old cases, which are no test of the changes, it grew the metal in 19 of the 24 that did (RPBE in 4, and rev-vdW-DF2 in 2 if every adsorbate crowds every other), and wrongly in 3 of the 11 that didn't. It was off by 78 K (16%; +58 K) in 18 lowest reported temperatures of growth, against 47 K for guessing, and by 267 K (50%; +255 K) in 8 of decomposition, or 126 K (24%; +37 K) with graphite, against 86 K. Temperatures outside 50 to 650 °C count as those ends, and without graphite 9 of the 15 precursors didn't decompose below 650 °C. Most of the processes that grew the metal burn the ligands of Ru, Rh or Ir, and none confirms the model's growth from a chloride, or of a silicide or an aluminide.", "Against the tabulated enthalpies of 26 whole reactions of 12 precursors (halides, carbonyls and RuO₄), for each molecule of precursor, the mean absolute error was 1.57 eV (47% of the mean size) in rev-vdW-DF2, 1.59 (47%) in r²SCAN+rVV10, 1.94 (57%) in optB88-vdW and 1.76 (52%) in RPBE. Every one was too far uphill in every method, so the methods' spread doesn't show this error. VASP repeated three of them in all but RPBE, and was a further 0.05 to 0.36 eV uphill (2% to 13% of the error). In rev-vdW-DF2, 93 differences between them of over 0.3 eV (5.1 on average) were 15% off, and 95% had the right sign. So rev-vdW-DF2 missed our pass mark (0.5 eV and 15%). For 3 that burn two precursors' ligands, the mean absolute error was 5.53 eV (8.9% of the mean size) in rev-vdW-DF2, 4.46 (7.1%) in r²SCAN+rVV10, 5.67 (9.1%) in optB88-vdW and 4.88 (7.8%) in RPBE. So rev-vdW-DF2 missed our pass mark (the same).", "Against 15 barriers of small molecules on Ru, Rh, Ir and NiAl, derived from measurements (three are those of functionals that match molecular beams, one of them RPBE), the mean absolute error was 0.41 eV (46% of the mean size) in rev-vdW-DF2, 0.50 (55%) in r²SCAN+rVV10, 0.35 (39%) in optB88-vdW and 0.16 (18%) in RPBE. On average rev-vdW-DF2 put the 7 from the gas 0.56 eV (77%) too low, the 5 splittings on the surface 0.29 eV (31%) too low and the 3 recombinations 0.28 eV (22%) too high. In rev-vdW-DF2, 29 differences between them of over 0.2 eV (0.87 on average) were 58% off, and 86% had the right sign. So rev-vdW-DF2 missed our pass mark (0.2 eV and 25%, with differences under 50% off and 85% right in sign). RPBE met it. Trends between faces are barely tested. No measured case had a halogen, a precursor or a large ligand, or was on Mo or a silicide.", "Against 9 binding energies of H, O and small molecules on Ru, Rh and Ir, derived from measurements, the mean absolute error was 0.33 eV (29% of the mean size) in rev-vdW-DF2, 0.49 (43%) in r²SCAN+rVV10, 0.33 (29%) in optB88-vdW and 0.29 (25%) in RPBE. In rev-vdW-DF2, all of them were too strong. RPBE's error is mostly that of NH₃ and two alkanes, which it binds too weakly or not at all. In rev-vdW-DF2, 7 differences between them of over 0.2 eV (0.61 on average) were 25% off, and 100% had the right sign. So rev-vdW-DF2 missed our pass mark (0.2 eV and 25%, with differences under 50% off and 85% right in sign). Trends between faces are barely tested. No measured case had a halogen, a precursor or a large ligand, or was on Mo or a compound."], "this_network": {"fragments": 84, "steps": {"with a saddle": 146, "with no saddle on their lowest proposed path": 1, "with an estimated top": 2, "left out for want of a value": 1}, "layers": 12, "left_out": ["CH3CH* + O* → CH3C* + OH*"]}, "how_steps_are_given": "Each functional's list is the reaction energy and the barrier (electronic, in eV), and log10 of the rate constant per second at 200, 300 and 400 °C. All are for the bare face, and count from reactants that lie apart, so crowding changes them. A rate is the constant times each reactant's coverage, and a landing's is for one site at its dose's pressure. The bonds and the prefactor are rev-vdW-DF2's, and the prefactor goes with the electronic barrier at 300 °C. The lists of fastest steps rank only scissions, chosen transfers and desorption, and not additions or most other reverse steps, which may be faster.", "cycle": {"simulation": "rev-vdW-DF2's at 275 °C", "outcome": "self-limited growth", "its last cycle's balance for each Ir atom, to two figures, without traces but with side reactions, which an endless supply of gas can make huge": "IrCp(CO)2(g) + 260000 O3(g) + 1.4 H2(g) → Ir(s) + 0.24 CpH(g) + 3.4 CO2(g) + 0.13 C2H2(g) + 2.2 CO(g) + 390000 O2(g) + 3 H2O(g)", "route": "One closed route along that cycle's net flows, for one unit of Ir. Others run beside it, so its net reaction needn't be the balance. On balance this route takes up no H2.", "net": {"reaction": "IrCp(CO)2(g) + 25/2 O3(g) → Ir(s) + 5 CO2(g) + 2 CO(g) + 25/2 O2(g) + 5/2 H2O(g)", "electronic energy, and free energy at 200, 300 and 400 °C with each gas at 1 bar, in eV": {"rev-vdW-DF2": [-41.64, -47.3, -48.51, -49.69], "r²SCAN+rVV10": [-47.47, -53.13, -54.34, -55.52], "optB88-vdW": [-42.36, -48.02, -49.23, -50.42], "RPBE": [-43.18, -48.84, -50.05, -51.23]}, "agreement": "The functionals agree on the sign at 300 °C, where they differ by up to 5.83 eV, or 12% of its mean size.", "by_other_methods": {"about": "Enthalpy at 298 K, partly from measurement. The gases and the solid's free atoms are in each method, in Gaussians, with rev-vdW-DF2's vibrations. The atoms condense by their elements' measured enthalpies of sublimation (CRC Handbook, 2000), and a compound forms from its elements in rev-vdW-DF2. It has no spin–orbit coupling, whose lowering of a heavy atom would put deposition further downhill. No rate or simulation uses it. Against the tabulated enthalpies of 12 reductions of gaseous halides and oxides by H₂, the mean absolute error was 0.46 eV (20% of the mean size) in ωB97M-V, 0.55 (23%) in ωB97M(2) and 0.35 (15%) in CCSD(T). So ωB97M-V missed our pass mark (0.5 eV and 15%). On the 26 reactions by which the slabs' methods were checked, the mean absolute error was 0.72 eV (21% of the mean size) in ωB97M-V, 0.85 (25%) in ωB97M(2) and 0.32 (9.4%) in CCSD(T). On the 3 that burn ligands, the mean absolute error was 1.68 eV (2.7% of the mean size) in ωB97M-V, 1.68 (2.7%) in ωB97M(2) and 0.32 (2.1%) in CCSD(T) (on the 1 that gave a value). No scored case had Rh or Ir.", "enthalpy_at_25_°C_eV": {"CCSD(T)": -46.47, "ωB97M-V": -50.38, "ωB97M(2)": -49.19}}}, "doses": [{"dose": "IrCp(CO)2", "sum": "IrCp(CO)2(g) → Ir(s) + CCHCHCHC* + 2 CO(g) + H2(g)", "steps": [{"step": "IrCp(CO)2(g) → IrCp(CO)2*", "rev-vdW-DF2": [-3.55, 0.0, 3.7, 3.6, 3.6], "r²SCAN+rVV10": [-4.08, 0.0, 3.7, 3.6, 3.6], "optB88-vdW": [-3.45, 0.0, 3.7, 3.6, 3.6], "RPBE": [-1.36, 0.0, 3.7, 3.6, 3.6]}, {"step": "IrCp(CO)2* → IrCp(CO)* + CO*", "rev-vdW-DF2": [-0.35, 0.32, 9.5, 10.2, 10.7], "r²SCAN+rVV10": [-0.42, 0.3, 9.7, 10.4, 10.9], "optB88-vdW": [-0.41, 0.27, 10.1, 10.7, 11.1], "RPBE": [-0.88, 0.0, 13.0, 13.1, 13.1], "bonds_at_the_saddle": "Ir–C 2.41 Å", "log10_prefactor": 13.0}, {"step": "IrCp(CO)* → Ir(Cp)* + CO*", "rev-vdW-DF2": [-0.37, 0.06, 12.0, 12.1, 12.2], "r²SCAN+rVV10": [-0.42, 0.03, 12.3, 12.3, 12.4], "optB88-vdW": [-0.39, 0.05, 12.1, 12.2, 12.3], "RPBE": [-0.55, 0.04, 12.2, 12.3, 12.3], "bonds_at_the_saddle": "Ir–C 2.47 Å", "log10_prefactor": 12.6}, {"step": "Ir(Cp)* → Ir* + (Cp)*", "note": "Its top is the highest of several saddles.", "rev-vdW-DF2": [0.58, 1.16, -0.8, 1.2, 2.6], "r²SCAN+rVV10": [0.58, 1.19, -1.2, 0.9, 2.3], "optB88-vdW": [0.65, 1.24, -1.7, 0.4, 1.9], "RPBE": [1.27, 1.9, -8.7, -5.4, -3.0], "bonds_at_the_saddle": "Ir–C 2.44 Å", "log10_prefactor": 11.4}, {"step": "(Cp)* → cyclo[CCHCHCHCH]* + H*", "rev-vdW-DF2": [0.6, 1.15, 2.8, 4.7, 6.0], "r²SCAN+rVV10": [0.56, 1.15, 2.8, 4.7, 6.0], "optB88-vdW": [0.66, 1.21, 2.1, 4.1, 5.6], "RPBE": [0.68, 1.21, 2.2, 4.2, 5.6], "bonds_at_the_saddle": "C–H 1.57 Å", "log10_prefactor": 14.8}, {"step": "cyclo[CCHCHCHCH]* → CHCHCHCHC*", "rev-vdW-DF2": [-0.77, 0.88, 4.1, 5.6, 6.8], "r²SCAN+rVV10": [-0.87, 0.86, 4.3, 5.9, 7.0], "optB88-vdW": [-0.73, 0.92, 3.6, 5.3, 6.5], "RPBE": [-0.75, 0.9, 3.9, 5.5, 6.7], "bonds_at_the_saddle": "C–C 2.00 Å", "log10_prefactor": 13.4}, {"step": "CHCHCHCHC* → CCHCHCHC* + H*", "rev-vdW-DF2": [-0.17, 0.52, 9.1, 9.9, 10.5], "r²SCAN+rVV10": [-0.21, 0.49, 9.4, 10.2, 10.7], "optB88-vdW": [-0.2, 0.55, 8.8, 9.7, 10.3], "RPBE": [-0.25, 0.49, 9.4, 10.1, 10.7], "bonds_at_the_saddle": "C–H 1.32 Å", "log10_prefactor": 14.4}, {"step": "CO* → CO(g)", "times": "2", "rev-vdW-DF2": [2.18, 2.18, -6.5, -2.7, 0.0], "r²SCAN+rVV10": [2.43, 2.43, -9.2, -4.8, -1.8], "optB88-vdW": [2.13, 2.13, -6.0, -2.3, 0.4], "RPBE": [1.8, 1.8, -2.5, 0.7, 2.9], "log10_prefactor": 16.5}, {"step": "2 H* → H2*", "rev-vdW-DF2": [0.96, 1.01, 4.0, 6.0, 7.3], "r²SCAN+rVV10": [1.18, 1.19, 2.2, 4.4, 6.0], "optB88-vdW": [0.88, 0.95, 4.7, 6.5, 7.8], "RPBE": [0.77, 0.93, 4.9, 6.7, 7.9], "bonds_at_the_saddle": "H–H 0.76 Å", "log10_prefactor": 14.9}, {"step": "H2* → H2(g)", "rev-vdW-DF2": [0.05, 0.05, 11.1, 11.0, 11.0], "r²SCAN+rVV10": [0.06, 0.06, 11.0, 10.9, 10.9], "optB88-vdW": [0.06, 0.06, 11.0, 10.9, 10.9], "RPBE": [-0.02, 0.0, 11.8, 11.6, 11.5], "log10_prefactor": 11.4}, {"step": "Ir* → Ir(s)", "reaction_energy_eV": {"rev-vdW-DF2": -1.83, "r²SCAN+rVV10": -1.93, "optB88-vdW": -1.73, "RPBE": -1.72}}]}, {"dose": "O3", "sum": "CCHCHCHC* + 25/2 O3(g) → 5 CO2(g) + 25/2 O2(g) + 3/2 H2O(g) + O*", "steps": [{"step": "O3(g) → O3*", "times": "25/2", "rev-vdW-DF2": [-2.67, 0.0, 5.1, 5.0, 5.0], "r²SCAN+rVV10": [-3.07, 0.0, 5.1, 5.0, 5.0], "optB88-vdW": [-2.73, 0.0, 5.1, 5.0, 5.0], "RPBE": [-1.75, 0.0, 5.1, 5.0, 5.0]}, {"step": "O3* → O2* + O*, with no saddle by assumption", "times": "25/2", "note": "Many starts of O3* fell apart as they relaxed on the learned potential PET-MAD, so the simulation lets it split and rejoin with no saddle, beside any path that has one. DFT didn't test that.", "reaction_energy_eV": {"rev-vdW-DF2": -2.21, "r²SCAN+rVV10": -2.34, "optB88-vdW": -2.23, "RPBE": -2.12}}, {"step": "O2* → O2(g)", "times": "25/2", "rev-vdW-DF2": [1.59, 1.59, 0.3, 3.2, 5.1], "r²SCAN+rVV10": [1.55, 1.55, 0.8, 3.6, 5.5], "optB88-vdW": [1.61, 1.61, 0.2, 3.0, 5.0], "RPBE": [0.87, 0.87, 8.0, 9.5, 10.5], "log10_prefactor": 17.2}, {"step": "CCHCHCHC* + O* → CCHCH(O)CHC*", "rev-vdW-DF2": [0.71, 1.25, -1.2, 1.1, 2.8], "r²SCAN+rVV10": [0.72, 1.4, -2.8, -0.2, 1.6], "optB88-vdW": [0.77, 1.26, -1.2, 1.1, 2.7], "RPBE": [0.76, 1.26, -1.3, 1.0, 2.7], "bonds_at_the_saddle": "C–O 2.01 Å", "log10_prefactor": 12.1}, {"step": "CCHCH(O)CHC* → CCHCHO* + CHC*", "rev-vdW-DF2": [0.11, 0.87, 5.2, 6.7, 7.8], "r²SCAN+rVV10": [0.01, 0.9, 4.9, 6.5, 7.6], "optB88-vdW": [0.09, 0.84, 5.5, 7.0, 8.0], "RPBE": [-0.01, 0.87, 5.2, 6.8, 7.9], "bonds_at_the_saddle": "C–C 2.26 Å", "log10_prefactor": 14.4}, {"step": "CCHCHO* → CCHCO* + H*", "rev-vdW-DF2": [-0.08, 0.65, 7.9, 8.9, 9.6], "r²SCAN+rVV10": [-0.07, 0.68, 7.5, 8.5, 9.3], "optB88-vdW": [-0.04, 0.71, 7.1, 8.3, 9.1], "RPBE": [-0.16, 0.56, 8.8, 9.6, 10.2], "bonds_at_the_saddle": "C–H 1.46 Å", "log10_prefactor": 14.5}, {"step": "CCHCO* → CHC* + CO*", "rev-vdW-DF2": [-0.43, 0.69, 6.9, 8.1, 8.9], "r²SCAN+rVV10": [-0.61, 0.68, 7.0, 8.2, 9.0], "optB88-vdW": [-0.43, 0.67, 7.1, 8.3, 9.1], "RPBE": [-0.52, 0.69, 6.9, 8.2, 9.0], "bonds_at_the_saddle": "C–C 2.06 Å", "log10_prefactor": 14.2}, {"step": "CHC* + O* → CHCO*", "times": "2", "rev-vdW-DF2": [-0.66, 1.32, -1.1, 1.3, 3.0], "r²SCAN+rVV10": [-0.48, 1.48, -2.9, -0.1, 1.8], "optB88-vdW": [-0.74, 1.29, -0.9, 1.5, 3.2], "RPBE": [-0.95, 1.3, -1.0, 1.5, 3.1], "bonds_at_the_saddle": "C–O 2.00 Å", "log10_prefactor": 12.9}, {"step": "CHCO* → CO* + CH*", "times": "2", "rev-vdW-DF2": [-1.31, 0.41, 9.4, 10.1, 10.6], "r²SCAN+rVV10": [-1.49, 0.37, 9.9, 10.5, 10.9], "optB88-vdW": [-1.3, 0.44, 9.2, 9.9, 10.4], "RPBE": [-1.37, 0.39, 9.6, 10.3, 10.8], "bonds_at_the_saddle": "C–C 1.66 Å", "log10_prefactor": 13.7}, {"step": "CH* + O* → HCO*", "times": "2", "rev-vdW-DF2": [0.29, 1.7, -4.9, -1.7, 0.5], "r²SCAN+rVV10": [0.35, 1.84, -6.3, -2.9, -0.5], "optB88-vdW": [0.21, 1.69, -4.7, -1.6, 0.6], "RPBE": [0.12, 1.67, -4.5, -1.4, 0.8], "bonds_at_the_saddle": "C–O 1.88 Å", "log10_prefactor": 13.2}, {"step": "HCO* → CO* + H*", "times": "2", "rev-vdW-DF2": [-1.07, 0.51, 8.8, 9.6, 10.2], "r²SCAN+rVV10": [-1.16, 0.61, 7.7, 8.8, 9.5], "optB88-vdW": [-1.07, 0.5, 8.9, 9.7, 10.3], "RPBE": [-1.24, 0.36, 10.4, 10.9, 11.3], "bonds_at_the_saddle": "C–H 1.18 Å", "log10_prefactor": 14.1}, {"step": "CO* + O* → CO2*", "times": "5", "rev-vdW-DF2": [0.8, 1.28, -0.9, 1.5, 3.2], "r²SCAN+rVV10": [0.99, 1.42, -2.3, 0.4, 2.2], "optB88-vdW": [0.75, 1.3, -1.0, 1.4, 3.0], "RPBE": [0.36, 1.35, -1.5, 1.0, 2.7], "bonds_at_the_saddle": "O–C 1.76 Å", "log10_prefactor": 12.8}, {"step": "CO2* → CO2(g)", "times": "5", "rev-vdW-DF2": [0.17, 0.17, 12.3, 12.5, 12.6], "r²SCAN+rVV10": [0.26, 0.26, 11.4, 11.7, 11.9], "optB88-vdW": [0.22, 0.22, 11.8, 12.0, 12.2], "RPBE": [-0.1, 0.0, 13.0, 13.1, 13.1], "log10_prefactor": 14.0}, {"step": "H* + O* → OH*", "times": "3", "rev-vdW-DF2": [0.26, 1.18, 1.0, 3.1, 4.6], "r²SCAN+rVV10": [0.29, 1.33, -0.6, 1.8, 3.5], "optB88-vdW": [0.25, 1.21, 0.7, 2.9, 4.4], "RPBE": [0.2, 1.17, 1.1, 3.2, 4.7], "bonds_at_the_saddle": "O–H 1.43 Å", "log10_prefactor": 13.5}, {"step": "2 OH* → H2O* + O*", "times": "3/2", "rev-vdW-DF2": [-0.49, 0.0, 13.0, 13.1, 13.1], "r²SCAN+rVV10": [-0.47, 0.0, 13.0, 13.1, 13.1], "optB88-vdW": [-0.48, 0.0, 13.0, 13.1, 13.1], "RPBE": [-0.58, 0.0, 13.0, 13.1, 13.1], "bonds_at_the_saddle": "O–H 1.23 Å, H–O 1.20 Å", "log10_prefactor": 13.1}, {"step": "H2O* → H2O(g)", "times": "3/2", "rev-vdW-DF2": [0.53, 0.53, 10.0, 10.8, 11.3], "r²SCAN+rVV10": [0.7, 0.7, 8.2, 9.3, 10.1], "optB88-vdW": [0.52, 0.52, 10.1, 10.9, 11.4], "RPBE": [0.08, 0.08, 13.0, 13.1, 13.1], "log10_prefactor": 15.5}]}, {"dose": "H2", "sum": "H2(g) + O* → H2O(g)", "steps": [{"step": "H2(g) → H2*", "rev-vdW-DF2": [-0.05, 0.0, 5.8, 5.7, 5.7], "r²SCAN+rVV10": [-0.06, 0.0, 5.8, 5.7, 5.7], "optB88-vdW": [-0.06, 0.0, 5.8, 5.7, 5.7], "RPBE": [0.02, 0.02, 5.8, 5.7, 5.7]}, {"step": "H2* → 2 H*", "rev-vdW-DF2": [-0.96, 0.06, 10.7, 10.8, 10.9], "r²SCAN+rVV10": [-1.18, 0.0, 11.3, 11.3, 11.3], "optB88-vdW": [-0.88, 0.07, 10.6, 10.7, 10.8], "RPBE": [-0.77, 0.16, 9.6, 9.9, 10.1], "bonds_at_the_saddle": "H–H 0.76 Å", "log10_prefactor": 11.3}, {"step": "H* + O* → OH*", "values": "as above"}, {"step": "OH* + H* → H2O*", "rev-vdW-DF2": [-0.23, 0.56, 7.7, 8.6, 9.3], "r²SCAN+rVV10": [-0.18, 0.68, 6.4, 7.5, 8.4], "optB88-vdW": [-0.23, 0.57, 7.5, 8.5, 9.2], "RPBE": [-0.38, 0.49, 8.4, 9.3, 9.8], "bonds_at_the_saddle": "O–H 1.48 Å", "log10_prefactor": 13.6}, {"step": "H2O* → H2O(g)", "values": "as above"}]}]}, "competing_reactions": {"fastest_steps_of_each_reactant_and_ligand": {"IrCp(CO)2*": [{"step": "IrCp(CO)2* → IrCp(CO)* + CO*", "values": "as above"}, {"step": "IrCp(CO)2* → Ir(CO)2* + (Cp)*", "rev-vdW-DF2": [-0.21, 0.41, 9.0, 9.7, 10.2], "r²SCAN+rVV10": [-0.23, 0.41, 9.0, 9.7, 10.2], "optB88-vdW": [-0.23, 0.43, 8.7, 9.5, 10.0], "RPBE": [-0.46, 0.43, 8.7, 9.5, 10.0], "bonds_at_the_saddle": "Ir–C 2.40 Å", "log10_prefactor": 13.3}, {"step": "IrCp(CO)2* → Ir(cyclo[CCHCHCHCH])(CO)2* + H*", "rev-vdW-DF2": [-0.34, 0.69, 7.1, 8.2, 9.0], "r²SCAN+rVV10": [-0.44, 0.62, 7.9, 8.9, 9.5], "optB88-vdW": [-0.29, 0.8, 5.9, 7.3, 8.2], "RPBE": [-0.31, 0.69, 7.2, 8.3, 9.0], "bonds_at_the_saddle": "C–H 1.44 Å", "log10_prefactor": 14.3}, {"step": "IrCp(CO)2* → IrCp(CO)2(g)", "rev-vdW-DF2": [3.55, 3.55, -18.5, -11.9, -7.3], "r²SCAN+rVV10": [4.08, 4.08, -24.1, -16.6, -11.3], "optB88-vdW": [3.45, 3.45, -17.4, -11.0, -6.6], "RPBE": [1.36, 1.36, 4.8, 7.3, 9.1], "log10_prefactor": 19.3}], "O3*": [{"step": "O3* → O2* + O*", "note": "Its lowest proposed path had no saddle. Any further barrier is the height of a pose on that path over the lowest one.", "rev-vdW-DF2": [-2.21, 0.0, 12.6, 12.5, 12.5], "r²SCAN+rVV10": [-2.34, 0.0, 12.9, 12.9, 12.8], "optB88-vdW": [-2.23, 0.0, 12.8, 12.8, 12.7], "RPBE": [-2.12, 0.04, 12.0, 12.1, 12.1], "log10_prefactor": 12.5}, {"step": "O3* → O3(g)", "rev-vdW-DF2": [2.67, 2.67, -11.4, -6.6, -3.2], "r²SCAN+rVV10": [3.07, 3.07, -15.6, -10.0, -6.2], "optB88-vdW": [2.73, 2.73, -12.0, -7.1, -3.6], "RPBE": [1.75, 1.75, -1.5, 1.6, 3.7], "log10_prefactor": 16.9}], "H2*": [{"step": "H2* → H2(g)", "values": "as above"}, {"step": "H2* → 2 H*", "values": "as above"}], "(Cp)*": [{"step": "(Cp)* → cyclo[CCHCHCHCH]* + H*", "values": "as above"}, {"step": "(Cp)* → CHCHCHCHCH*", "rev-vdW-DF2": [0.11, 1.13, 1.6, 3.7, 5.1], "r²SCAN+rVV10": [0.09, 1.17, 1.3, 3.4, 4.8], "optB88-vdW": [0.15, 1.19, 1.0, 3.2, 4.7], "RPBE": [0.19, 1.21, 0.9, 3.0, 4.5], "bonds_at_the_saddle": "C–C 2.02 Å", "log10_prefactor": 13.6}, {"step": "(Cp)* + O* → cyclo[CCHCHCHCH]* + OH*", "rev-vdW-DF2": [0.86, 1.69, -3.2, -0.3, 1.7], "r²SCAN+rVV10": [0.85, 1.81, -4.5, -1.3, 0.9], "optB88-vdW": [0.92, 1.71, -3.4, -0.5, 1.6], "RPBE": [0.88, 1.71, -3.5, -0.5, 1.5], "bonds_at_the_saddle": "C–H 1.52 Å, H–O 1.18 Å", "log10_prefactor": 14.5}], "CO*": [{"step": "CO* → CO(g)", "values": "as above"}, {"step": "CO* → C* + O*", "rev-vdW-DF2": [1.25, 3.12, -20.5, -14.8, -10.8], "r²SCAN+rVV10": [1.18, 3.24, -21.8, -15.9, -11.8], "optB88-vdW": [1.36, 3.23, -21.7, -15.8, -11.7], "RPBE": [1.66, 3.49, -24.5, -18.1, -13.6], "bonds_at_the_saddle": "C–O 1.82 Å", "log10_prefactor": 12.6}]}, "the_precursor_alone": {"about": "One dose and purge of the precursor on the clean face at 400 °C, in rev-vdW-DF2's simulation.", "gases_given_off_less_taken_up_per_nm2": {"CO(g)": 8.4, "IrCp(CO)2(g)": -4.2, "H2(g)": 3.7, "CpH(g)": 0.31}, "left_on_each_nm2": {"CCHCHCHC*": 3.9}, "one_of_its_routes": "IrCp(CO)2(g) → Ir(s) + CCHCHCHC* + 2 CO(g) + H2(g)", "steps": [{"step": "IrCp(CO)2(g) → IrCp(CO)2*", "values": "as above"}, {"step": "IrCp(CO)2* → IrCp(CO)* + CO*", "values": "as above"}, {"step": "IrCp(CO)* → Ir(Cp)* + CO*", "values": "as above"}, {"step": "Ir(Cp)* → Ir* + (Cp)*", "values": "as above"}, {"step": "(Cp)* → cyclo[CCHCHCHCH]* + H*", "values": "as above"}, {"step": "cyclo[CCHCHCHCH]* → CHCHCHCHC*", "values": "as above"}, {"step": "CHCHCHCHC* → CCHCHCHC* + H*", "values": "as above"}, {"step": "CO* → CO(g)", "times": "2", "values": "as above"}, {"step": "2 H* → H2*", "values": "as above"}, {"step": "H2* → H2(g)", "values": "as above"}, {"step": "Ir* → Ir(s)", "values": "as above"}]}, "by_thermodynamics": {"about": "Each reactant's most favourable overall reaction by itself or with the film, whatever its rate, among the calculated solids and this network's gases, by rev-vdW-DF2's free energy at 300 °C.", "IrCp(CO)2": {"reaction": "IrCp(CO)2(g) → Ir(s) + 19/4 C(s) + CO2(g) + 5/4 CH4(g)", "electronic energy, and free energy at 200, 300 and 400 °C with each gas at 1 bar, in eV": {"rev-vdW-DF2": [-3.67, -4.13, -4.22, -4.3], "r²SCAN+rVV10": [-3.79, -4.25, -4.34, -4.42], "optB88-vdW": [-3.68, -4.13, -4.22, -4.31], "RPBE": [-2.6, -3.05, -3.14, -3.23]}, "agreement": "The functionals agree on the sign at 300 °C, where they differ by up to 1.20 eV, or 30% of its mean size."}, "O3": {"reaction": "3/2 Ir(s) + O3(g) → 3/2 IrO2(s)", "electronic energy, and free energy at 200, 300 and 400 °C with each gas at 1 bar, in eV": {"rev-vdW-DF2": [-5.52, -4.38, -4.16, -3.93], "r²SCAN+rVV10": [-6.27, -5.12, -4.9, -4.68], "optB88-vdW": [-5.96, -4.81, -4.59, -4.37], "RPBE": [-4.19, -3.04, -2.82, -2.6]}, "agreement": "The functionals agree on the sign at 300 °C, where they differ by up to 2.08 eV, or 51% of its mean size."}, "H2": "none"}, "decomposition_in_the_gas": {"method": "Single points in Gaussian bases in our DFT code, on PBE0-D3(BJ) structures, for the single steps that a search with the learned potential OrbMol-v2 found likeliest. Saddles have transition-state theory's rates, and bonds that break without one a ceiling, from rejoining at every collision. The rates are for 10 Pa of the vapour in 100 Pa of N2, and are forward ones alone, so less is lost where the products rejoin. Surfaces, chains and routes of several steps aren't counted, and can be far faster. Against 5 measured rates of silanes' and aluminium alkyls' eliminations at high pressure, the rates were off by a mean factor of 18.1 in ωB97M-V, 19.8 in PBE0-D3(BJ) and 86.0 in r²SCAN-D4. As free-energy barriers, in ωB97M-V, 8 differences between them of over 0.2 eV (0.68 on average) were 29% off, and 100% had the right sign. So ωB97M-V missed our pass mark (tenfold, with differences under 50% off and 85% right in sign). No transition metal's rate was checked, nor the slowing at low pressure. These rates aren't in the simulation.", "IrCp(CO)2": {"fastest_at_400_°C": "IrCp(CO)2 → IrCp(CO) + CO", "doubts": ["Some of these results are doubtful; see the notes after them."], "log10 of a ceiling on the calculated channels' forward rate per second at 200, 300 and 400 °C": {"ωB97M-V": [-11.3, -6.1, -2.4], "PBE0-D3(BJ)": [-14.3, -8.5, -4.5], "r²SCAN-D4": [-14.4, -8.6, -4.6], "ωB97M(2)": [-14.0, -8.3, -4.4], "CCSD(T)": [-12.7, -7.2, -3.4]}, "notes_on_the_results": {"doubts": ["The fastest channel, IrCp(CO)2 → IrCp(CO) + CO, needs a change of spin, so its real rate may be lower by many powers of ten."]}}, "O3": {"fastest_at_400_°C": "O3 → O2 + O", "log10 of a ceiling on the calculated channels' forward rate per second at 200, 300 and 400 °C": {"ωB97M-V": [0.5, 1.8, 2.7], "PBE0-D3(BJ)": [0.5, 1.8, 2.7], "r²SCAN-D4": [-1.4, 0.2, 1.4], "ωB97M(2)": [0.3, 1.6, 2.5], "CCSD(T)": [-1.6, 0.1, 1.3]}}, "H2": {"fastest_at_400_°C": "H2 → 2 H", "log10 of a ceiling on the calculated channels' forward rate per second at 200, 300 and 400 °C": {"ωB97M-V": [-39.8, -31.6, -25.8], "PBE0-D3(BJ)": [-38.0, -30.1, -24.5], "r²SCAN-D4": [-39.4, -31.3, -25.6], "ωB97M(2)": [-39.8, -31.6, -25.8], "CCSD(T)": [-40.2, -31.9, -26.1]}}}}, "simulated_growth": {"about": "Simulated every 25 °C. Growth is the metal's atoms a nm² in the last cycle, and counts from 0.15. It's unlimited, as in chemical vapour deposition, if it's over 30 or if a dose of the precursor by itself still deposits over a quarter as much after 200 to 1,900 s of it, on the shared steps, which lack any traps or routes that this cycle's add. That deposit may then still be changing, by tenfold or more. What one reactant deposits otherwise is named at about that share, and etching is a net loss of the metal. Such rates assume an endless supply of gas. Self-limited growth needn't be saturated, since the cycle may clear the residues that stop a reactant by itself. A window is where growth is self-limited, the metal's share of the deposit is within 9 at.% of the film's, the precursor doesn't go on depositing with its residues, and no foreign solid is named. One is named only if it's favoured at the end of every dose (in unlimited growth, of the precursor's), among the elements and the incomplete set of compounds, nearly all binary, that were calculated. The face also has to hold over one atom a nm² of each of its foreign elements, even if only in whole ligands, so a solid may be favoured within a window too. Of several, the one that gains most for each of its atoms is named, though another may be more stable. Where the cycles swing, and no solid passes that test in all of them, one that passes it in over half of them is named. All four functionals put every checked deposition from a halide, a carbonyl or RuO4 too far uphill, by about half of its enthalpy's mean size, so a lack of growth, or etching, may be false even where they agree.", "doubt": "As the precursor lands, a ligand already lets go of much of its hold on the metal, so its binding includes that, and its first barriers aren't those of the whole molecule. Whether a search finds such a form is partly chance, and can make similar precursors' binding differ by over 2 eV. The precursor's carbon has no sink in the model's main runs, so any that stays shuts the face, and limits the growth by assumption. A lack of deposition by the precursor alone, or a window's upper end, is therefore no sign that it's stable. In the other limit, if its carbon can also become graphite with no barrier, which may be too easy, the precursor alone first goes on depositing at 450 °C in rev-vdW-DF2. Only bare C atoms and chains become graphite, so any other fragments can jam the face, and delay that by over 100 K. IrO2 or IrO3 leaves as fast as its vapour pressure in the model allows at 325 to 350 and 425 to 650 °C in rev-vdW-DF2; 500 to 650 °C in r²SCAN+rVV10; 325 to 650 °C in optB88-vdW. That rate is an upper bound, and the pressure can be several powers of ten off, so any etching, onset or end of growth there is unsure. At 150 °C in rev-vdW-DF2; 150 °C in optB88-vdW the cycles don't settle, but swing, and their mean is given. Such swings need the model's uniform layer, and may not be real. Up to 400 °C the film is etched as IrO3 in only some functionals (50 to 400 °C in RPBE), so that may be their error. At 50 °C that gas's vapour pressure is about 1e-21 Pa in rev-vdW-DF2, 1e-30 Pa in r²SCAN+rVV10, 1e-22 Pa in optB88-vdW and 1e2 Pa in RPBE.", "rev-vdW-DF2": {"outcomes": {"50 to 125 °C": "no growth of Ir", "150 to 400 °C": "self-limited growth", "425 to 650 °C": "etching"}, "°C": [100, 150, 200, 250, 300, 350, 400], "Ir in a cycle": [0, 0.36, 1.2, 5.8, 4.7, 4.1, 2.3], "Ir from the precursor alone, with no sink for its carbon": [0, 0.024, 0, 0, 0, 0, 0], "Ir from the precursor alone, if its residues can form solids, and its carbon graphite, with no barrier": [0, 0.024, 0, 0, 0, 0, 0], "still_changing_in_the_last_cycle": "50 °C", "earlier_cycles_that_did_grow_where_the_last_doesn't,_if_ten_or_more": {"50 °C": 79, "75 °C": 15, "100 °C": 11, "125 °C": 10}, "where_the_layer_swings_from_cycle_to_cycle_so_that_the_last_ones'_mean_is_given": "150 °C", "C left in broken ligands by its first dose": [8.5, 6.3, 13, 19, 19, 19, 19], "at_125_°C_where_the_cycles_give_no_growth": {"left_on_each_nm2": {"CCHCHC*": 4.2, "CH3CO*": 0.16, "O*": 0.074}, "most_limiting_step": "None was found within a few cycles, but making IrCp(CO)2* → IrCp(CO)* + CO* ten times faster both ways helps later. Over the last 20 of 200 more cycles the mean growth is 0.00045 with that haste, and 0.00027 without. No other step was followed so long."}}, "r²SCAN+rVV10": {"outcomes": {"50 to 575 °C": "self-limited growth", "600 to 650 °C": "etching"}, "°C": [100, 150, 200, 250, 300, 350, 400], "Ir in a cycle": [0.35, 0.62, 2.0, 6.7, 6.4, 5.0, 4.4], "Ir from the precursor alone, with no sink for its carbon": [0, 0.024, 0, 0, 0, 0, 0], "Ir from the precursor alone, if its residues can form solids, and its carbon graphite, with no barrier": [0, 0.024, 0, 0, 0, 0, 0], "still_changing_in_the_last_cycle": "50 to 75 °C", "C left in broken ligands by its first dose": [5.2, 5.3, 6.8, 19, 19, 19, 19]}, "optB88-vdW": {"outcomes": {"50 to 125 °C": "no growth of Ir", "150 to 400 °C": "self-limited growth", "425 to 650 °C": "etching"}, "°C": [100, 150, 200, 250, 300, 350, 400], "Ir in a cycle": [0, 0.66, 1.3, 4.2, 4.7, 4.2, 2.2], "Ir from the precursor alone, with no sink for its carbon": [0, 0.019, 0, 0, 0, 0, 0], "Ir from the precursor alone, if its residues can form solids, and its carbon graphite, with no barrier": [0, 0.019, 0, 0, 0, 0, 0], "earlier_cycles_that_did_grow_where_the_last_doesn't,_if_ten_or_more": {"50 °C": 12}, "where_the_layer_swings_from_cycle_to_cycle_so_that_the_last_ones'_mean_is_given": "150 °C", "C left in broken ligands by its first dose": [2.9, 2.2, 2.5, 17, 19, 19, 19], "at_125_°C_where_the_cycles_give_no_growth": {"left_on_each_nm2": {"CCHCHC*": 4.3, "O*": 0.81, "CH3CO*": 0.082}, "most_limiting_step": "None was confirmed. Making IrO(Cp)* → IrO* + (Cp)* ten times faster both ways raises the growth a few cycles later from 0.00051 to 0.0018, the most of 14 tried that pile up no residue, but that gain fades. Over the last 20 of 200 more cycles the mean growth is 5.9e-05 with that haste, and 0.00014 without. No other step was followed so long."}}, "RPBE": {"outcomes": {"50 to 125 °C": "etching", "150 to 300 °C": "etching, with solid C favoured", "325 to 650 °C": "etching"}, "°C": [100, 150, 200, 250, 300, 350, 400], "Ir in a cycle": [-1.1, -6200000, -5800000, -5500000, -5300000, -5100000, -4900000], "Ir from the precursor alone, with no sink for its carbon": [0, 0, 0, 0, 0.0099, 0.014, 0], "Ir from the precursor alone, if its residues can form solids, and its carbon graphite, with no barrier": [0, 0, 0, 0, 0.01, 0.017, 2.1], "still_changing_in_the_last_cycle": "100 °C", "C left in broken ligands by its first dose": [0, 0, 0, 0.023, 0.49, 5.5, 13]}, "rev-vdW-DF2, if every adsorbate crowds every other": {"50 to 175 °C": "no growth of Ir, with solid IrO2 favoured", "200 °C": "no growth of Ir", "225 to 400 °C": "self-limited growth", "425 °C": "etching", "450 to 475 °C": "etching, with solid C favoured", "500 to 550 °C": "self-limited growth, with solid C favoured", "575 to 625 °C": "etching, with solid C favoured", "650 °C": "etching"}}, "one_simulated_cycle": {"about": "Cycle 3 of rev-vdW-DF2's simulation at 275 °C, on each nm². Only the largest amounts are given.", "doses": [{"dose": "IrCp(CO)2", "gases_given_off_less_taken_up": {"CO(g)": 10, "IrCp(CO)2(g)": -5.1, "H2(g)": 3.3, "CpH(g)": 1.2}, "left_after_its_purge": {"CCHCHCHC*": 3.9}}, {"dose": "O3", "gases_given_off_less_taken_up": {"O2(g)": 2000000, "O3(g)": -1300000, "CO2(g)": 17, "H2O(g)": 5.1, "CO(g)": 1.0, "C2H2(g)": 0.68, "H2(g)": 0.045}, "left_after_its_purge": {"O*": 10}}, {"dose": "H2", "gases_given_off_less_taken_up": {"H2O(g)": 10, "H2(g)": -10}, "left_after_its_purge": {}}]}, "simulated_window_up_to_400_°C": {"rev-vdW-DF2": "150 to 400 °C", "r²SCAN+rVV10": "50 to 400 °C", "optB88-vdW": "150 to 400 °C", "RPBE": "none", "agreement": "The functionals disagree on whether there is one.", "rev-vdW-DF2, if every adsorbate crowds every other": "225 to 400 °C", "rev-vdW-DF2, if the steps whose tops weren't found have no barrier": "150 to 400 °C", "what the precursor's own deposition leaves of each window if its carbon can also become graphite with no barrier": {"rev-vdW-DF2": "150 to 400 °C", "r²SCAN+rVV10": "50 to 400 °C", "optB88-vdW": "150 to 400 °C"}, "caveat": "Within rev-vdW-DF2's window, a long dose of the precursor by itself favours solid C. It might go on decomposing on that solid, which the model can't show, so a real window may end far lower.", "solids_within_a_cycle": "At 275 °C rev-vdW-DF2 favours solid C after IrCp(CO)2, by 1.10 eV an atom; and IrO2 after O3, by 1.02 eV an atom. The model keeps such atoms on top, for another dose to remove, so a real film may be less pure, or that solid."}}